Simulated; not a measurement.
{"material": "amorphous Ga₀.₉La₀.₁O₁.₀₉N₀.₂₇ on 4H-SiC", "family": "amorphous insulators on GaN and silicon carbide", "design": {"channel": "4H-SiC", "host": "Ga", "guest": "La", "share": 0.1, "nitrogen": 0.2}, "what": "one periodic stack of amorphous Ga₀.₉La₀.₁O₁.₀₉N₀.₂₇ and 4H-SiC(0001), with two interfaces", "formula": "Ga45La5C120H24N16O63Si120", "method": "Quenched from the melt with the learned potential PET-MAD, and partly relaxed in r²SCAN with the channel's inner planes held. The barriers use this stack's line-up, HSE06 edges for the channel, and dielectric-dependent PBE0 edges for the vibrating glass. The channel is two mirrored halves, whose backs are capped with hydrogen and face each other across a gap.", "check_against_measurements": {"summary": "Barriers for holes were compared with 18 photoemission values from three groups, mostly of simple oxides on GaN. A change of insulator within one group's values was 0.63 eV off, against 1.03 eV for predicting no change, but among the metal oxides alone it was hardly better than predicting no change. Barriers for electrons failed the same check (1.6 eV off, no better than no change), and oxynitrides, the interface's own dipole and the other properties are unchecked.", "properties": {"barrier for holes": {"bar": "missed, with an error in a change of 0.63 eV, where 0.5 was allowed and predicting no change gives 1.03", "least_change_taken_as_resolved": "0.65 eV"}}, "failed": {"barrier for electrons": "an error in a change of 1.63 eV, against a bar of 0.50 and 1.60 for predicting no change"}}, "known_limit": "Against 12 measured cases on GaN and SiC, ten of this method's conduction edges were within about 0.8 eV, as often high as low. MgO's was about 3 eV too low, and that of an oxide of Al and Ti 1.5 eV too high. So a change in the barrier for electrons between insulators was no better than predicting none.", "caveats": ["By our own rule, a cell is partly crystallised if its cations' strongest Bragg peak is over half a perfect crystal's. Glassy ones have 0.15 to 0.4 of it, and some lie between.", "The hybrid's gaps of these glasses can miss those of real films by about 2 eV either way. Silica's is 9.9 eV against a measured 8.9 (Afanas'ev and Stesmans, 2000), and MgO's barriers on GaN are 2.3 eV for holes and 0.1 for electrons, against a measured 1.2 and 2.8 (Supardan and colleagues, 2019)."], "quench_ps": 13.8, "partly_crystallised": false, "strongest_bragg_peak_of_the_cations": 0.204, "barriers_ev": {"electrons": -1.012, "holes": 1.889}, "r2scan_gap_at_one_k_point_ev": 1.525, "largest_force_left_ev_angstrom": 0.081, "structure_from_learned_potential": {"lattice_angstrom": [[9.228, 5.328, 0.0], [-9.228, 5.328, 0.0], [0.0, 0.0, 46.569]], "sites_fractional": [["Si", 0.0011, 0.5016, 0.589], ["Si", 0.1696, 0.8383, 0.5891], ["Si", 0.9954, 0.0029, 0.5878], ["Si", 0.1641, 0.3345, 0.5879], ["Si", 0.3352, 0.6706, 0.5885], ["Si", 0.3297, 0.1708, 0.5899], ["Si", 0.4998, 0.5009, 0.5886], ["Si", 0.6657, 0.8351, 0.5882], ["Si", 0.5021, 0.0052, 0.5876], ["Si", 0.6652, 0.3326, 0.5881], ["Si", 0.8377, 0.6664, 0.5898], ["Si", 0.8324, 0.1671, 0.5873], ["C", 0.1674, 0.6695, 0.5756], ["C", 0.3337, 0.0052, 0.5755], ["C", 0.1646, 0.1683, 0.5747], ["C", 0.3337, 0.5026, 0.5751], ["C", 0.5001, 0.8356, 0.5746], ["C", 0.4982, 0.3345, 0.5755], ["C", 0.6685, 0.6677, 0.5763], ["C", 0.8297, 0.0004, 0.5741], ["C", 0.6677, 0.1685, 0.5741], ["C", 0.8344, 0.5001, 0.5752], ["C", 0.0016, 0.8361, 0.5758], ["C", 0.9988, 0.335, 0.5749], ["Si", 0.1667, 0.6672, 0.5347], ["Si", 0.333, 0.0011, 0.5347], ["Si", 0.1666, 0.1669, 0.5345], ["Si", 0.3335, 0.5006, 0.5345], ["Si", 0.4999, 0.8335, 0.5343], ["Si", 0.4993, 0.3333, 0.5347], ["Si", 0.667, 0.6666, 0.535], ["Si", 0.8324, 0.9999, 0.534], ["Si", 0.6668, 0.1669, 0.534], ["Si", 0.8337, 0.5001, 0.5347], ["Si", 0.0005, 0.8337, 0.5349], ["Si", 0.9997, 0.3338, 0.5343], ["C", 0.1667, 0.5, 0.521], ["C", 0.3333, 0.8333, 0.521], ["C", 0.1667, 1.0, 0.521], ["C", 0.3333, 0.3333, 0.521], ["C", 0.5, 0.6667, 0.521], ["C", 0.5, 0.1667, 0.521], ["C", 0.6667, 0.5, 0.521], ["C", 0.8333, 0.8333, 0.521], ["C", 0.6667, 1.0, 0.521], ["C", 0.8333, 0.3333, 0.521], ["C", 0.0, 0.6667, 0.521], ["C", 0.0, 0.1667, 0.521], ["Si", 0.1667, 0.5, 0.4803], ["Si", 0.3333, 0.8333, 0.4803], ["Si", 0.1667, 1.0, 0.4803], ["Si", 0.3333, 0.3333, 0.4803], ["Si", 0.5, 0.6667, 0.4803], ["Si", 0.5, 0.1667, 0.4803], ["Si", 0.6667, 0.5, 0.4803], ["Si", 0.8333, 0.8333, 0.4803], ["Si", 0.6667, 1.0, 0.4803], ["Si", 0.8333, 0.3333, 0.4803], ["Si", 0.0, 0.6667, 0.4803], ["Si", 0.0, 0.1667, 0.4803], ["C", 0.1667, 0.6667, 0.4668], ["C", 0.3333, 0.0, 0.4668], ["C", 0.1667, 0.1667, 0.4668], ["C", 0.3333, 0.5, 0.4668], ["C", 0.5, 0.8333, 0.4668], ["C", 0.5, 0.3333, 0.4668], ["C", 0.6667, 0.6667, 0.4668], ["C", 0.8333, 0.0, 0.4668], ["C", 0.6667, 0.1667, 0.4668], ["C", 0.8333, 0.5, 0.4668], ["C", 0.0, 0.8333, 0.4668], ["C", 0.0, 0.3333, 0.4668], ["Si", 0.1667, 0.6667, 0.4263], ["Si", 0.3333, 0.0, 0.4263], ["Si", 0.1667, 0.1667, 0.4263], ["Si", 0.3333, 0.5, 0.4263], ["Si", 0.5, 0.8333, 0.4263], ["Si", 0.5, 0.3333, 0.4263], ["Si", 0.6667, 0.6667, 0.4263], ["Si", 0.8333, 0.0, 0.4263], ["Si", 0.6667, 0.1667, 0.4263], ["Si", 0.8333, 0.5, 0.4263], ["Si", 0.0, 0.8333, 0.4263], ["Si", 0.0, 0.3333, 0.4263], ["C", 1.0, 0.5, 0.4129], ["C", 0.1667, 0.8333, 0.4129], ["C", 0.0, 0.0, 0.4129], ["C", 0.1667, 0.3333, 0.4129], ["C", 0.3333, 0.6667, 0.4129], ["C", 0.3333, 0.1667, 0.4129], ["C", 0.5, 0.5, 0.4129], ["C", 0.6667, 0.8333, 0.4129], ["C", 0.5, 1.0, 0.4129], ["C", 0.6667, 0.3333, 0.4129], ["C", 0.8333, 0.6667, 0.4129], ["C", 0.8333, 0.1667, 0.4129], ["Si", 1.0, 0.5, 0.3722], ["Si", 0.1667, 0.8333, 0.3722], ["Si", 0.0, 0.0, 0.3722], ["Si", 0.1667, 0.3333, 0.3722], ["Si", 0.3333, 0.6667, 0.3722], ["Si", 0.3333, 0.1667, 0.3722], ["Si", 0.5, 0.5, 0.3722], ["Si", 0.6667, 0.8333, 0.3722], ["Si", 0.5, 1.0, 0.3722], ["Si", 0.6667, 0.3333, 0.3722], ["Si", 0.8333, 0.6667, 0.3722], ["Si", 0.8333, 0.1667, 0.3722], ["C", 0.1667, 0.6667, 0.3587], ["C", 0.3333, 0.0, 0.3587], ["C", 0.1667, 0.1667, 0.3587], ["C", 0.3333, 0.5, 0.3587], ["C", 0.5, 0.8333, 0.3587], ["C", 0.5, 0.3333, 0.3587], ["C", 0.6667, 0.6667, 0.3587], ["C", 0.8333, 0.0, 0.3587], ["C", 0.6667, 0.1667, 0.3587], ["C", 0.8333, 0.5, 0.3587], ["C", 0.0, 0.8333, 0.3587], ["C", 0.0, 0.3333, 0.3587], ["H", 0.1667, 0.6667, 0.3357], ["H", 0.3333, 0.0, 0.3357], ["H", 0.1667, 0.1667, 0.3357], ["H", 0.3333, 0.5, 0.3357], ["H", 0.5, 0.8333, 0.3357], ["H", 0.5, 0.3333, 0.3357], ["H", 0.6667, 0.6667, 0.3357], ["H", 0.8333, 0.0, 0.3357], ["H", 0.6667, 0.1667, 0.3357], ["H", 0.8333, 0.5, 0.3357], ["H", 0.0, 0.8333, 0.3357], ["H", 0.0, 0.3333, 0.3357], ["Si", 0.0033, 0.5022, 0.9989], ["Si", 0.1671, 0.8357, 0.9998], ["Si", 0.0027, 0.0054, 0.0017], ["Si", 0.1646, 0.3349, 0.9996], ["Si", 0.3336, 0.6673, 1.0], ["Si", 0.3361, 0.1652, 0.0012], ["Si", 0.4996, 0.4968, 0.9995], ["Si", 0.6671, 0.8318, 0.9983], ["Si", 0.4997, 0.0029, 0.0001], ["Si", 0.672, 0.3366, 0.0001], ["Si", 0.8319, 0.6717, 1.0], ["Si", 0.8307, 0.1666, 0.9965], ["C", 0.1679, 0.6684, 0.0131], ["C", 0.3331, 0.9995, 0.0143], ["C", 0.1705, 0.1712, 0.0134], ["C", 0.3331, 0.5, 0.0127], ["C", 0.5012, 0.8343, 0.0126], ["C", 0.5021, 0.3331, 0.0137], ["C", 0.6635, 0.6655, 0.0134], ["C", 0.832, 0.0011, 0.0125], ["C", 0.6683, 0.168, 0.0128], ["C", 0.8374, 0.505, 0.0126], ["C", 0.0004, 0.8361, 0.0138], ["C", 0.9971, 0.3323, 0.0126], ["Si", 0.1668, 0.6669, 0.0538], ["Si", 0.3333, 0.9997, 0.0544], ["Si", 0.1674, 0.1678, 0.0542], ["Si", 0.3333, 0.5, 0.0538], ["Si", 0.5005, 0.8334, 0.0536], ["Si", 0.5005, 0.3333, 0.0542], ["Si", 0.6659, 0.6666, 0.0539], ["Si", 0.8324, 0.0003, 0.0535], ["Si", 0.6675, 0.1669, 0.0536], ["Si", 0.8343, 0.501, 0.0536], ["Si", 0.9999, 0.8335, 0.0541], ["Si", 0.9988, 0.3327, 0.0534], ["C", 0.1667, 0.5, 0.0675], ["C", 0.3333, 0.8333, 0.0675], ["C", 0.1667, 1.0, 0.0675], ["C", 0.3333, 0.3333, 0.0675], ["C", 0.5, 0.6667, 0.0675], ["C", 0.5, 0.1667, 0.0675], ["C", 0.6667, 0.5, 0.0675], ["C", 0.8333, 0.8333, 0.0675], ["C", 0.6667, 1.0, 0.0675], ["C", 0.8333, 0.3333, 0.0675], ["C", 0.0, 0.6667, 0.0675], ["C", 0.0, 0.1667, 0.0675], ["Si", 0.1667, 0.5, 0.1081], ["Si", 0.3333, 0.8333, 0.1081], ["Si", 0.1667, 1.0, 0.1081], ["Si", 0.3333, 0.3333, 0.1081], ["Si", 0.5, 0.6667, 0.1081], ["Si", 0.5, 0.1667, 0.1081], ["Si", 0.6667, 0.5, 0.1081], ["Si", 0.8333, 0.8333, 0.1081], ["Si", 0.6667, 1.0, 0.1081], ["Si", 0.8333, 0.3333, 0.1081], ["Si", 0.0, 0.6667, 0.1081], ["Si", 0.0, 0.1667, 0.1081], ["C", 0.1667, 0.6667, 0.1217], ["C", 0.3333, 0.0, 0.1217], ["C", 0.1667, 0.1667, 0.1217], ["C", 0.3333, 0.5, 0.1217], ["C", 0.5, 0.8333, 0.1217], ["C", 0.5, 0.3333, 0.1217], ["C", 0.6667, 0.6667, 0.1217], ["C", 0.8333, 0.0, 0.1217], ["C", 0.6667, 0.1667, 0.1217], ["C", 0.8333, 0.5, 0.1217], ["C", 0.0, 0.8333, 0.1217], ["C", 0.0, 0.3333, 0.1217], ["Si", 0.1667, 0.6667, 0.1622], ["Si", 0.3333, 0.0, 0.1622], ["Si", 0.1667, 0.1667, 0.1622], ["Si", 0.3333, 0.5, 0.1622], ["Si", 0.5, 0.8333, 0.1622], ["Si", 0.5, 0.3333, 0.1622], ["Si", 0.6667, 0.6667, 0.1622], ["Si", 0.8333, 0.0, 0.1622], ["Si", 0.6667, 0.1667, 0.1622], ["Si", 0.8333, 0.5, 0.1622], ["Si", 0.0, 0.8333, 0.1622], ["Si", 0.0, 0.3333, 0.1622], ["C", 1.0, 0.5, 0.1756], ["C", 0.1667, 0.8333, 0.1756], ["C", 0.0, 0.0, 0.1756], ["C", 0.1667, 0.3333, 0.1756], ["C", 0.3333, 0.6667, 0.1756], ["C", 0.3333, 0.1667, 0.1756], ["C", 0.5, 0.5, 0.1756], ["C", 0.6667, 0.8333, 0.1756], ["C", 0.5, 1.0, 0.1756], ["C", 0.6667, 0.3333, 0.1756], ["C", 0.8333, 0.6667, 0.1756], ["C", 0.8333, 0.1667, 0.1756], ["Si", 1.0, 0.5, 0.2163], ["Si", 0.1667, 0.8333, 0.2163], ["Si", 0.0, 0.0, 0.2163], ["Si", 0.1667, 0.3333, 0.2163], ["Si", 0.3333, 0.6667, 0.2163], ["Si", 0.3333, 0.1667, 0.2163], ["Si", 0.5, 0.5, 0.2163], ["Si", 0.6667, 0.8333, 0.2163], ["Si", 0.5, 1.0, 0.2163], ["Si", 0.6667, 0.3333, 0.2163], ["Si", 0.8333, 0.6667, 0.2163], ["Si", 0.8333, 0.1667, 0.2163], ["C", 0.1667, 0.6667, 0.2298], ["C", 0.3333, 0.0, 0.2298], ["C", 0.1667, 0.1667, 0.2298], ["C", 0.3333, 0.5, 0.2298], ["C", 0.5, 0.8333, 0.2298], ["C", 0.5, 0.3333, 0.2298], ["C", 0.6667, 0.6667, 0.2298], ["C", 0.8333, 0.0, 0.2298], ["C", 0.6667, 0.1667, 0.2298], ["C", 0.8333, 0.5, 0.2298], ["C", 0.0, 0.8333, 0.2298], ["C", 0.0, 0.3333, 0.2298], ["H", 0.1667, 0.6667, 0.2528], ["H", 0.3333, 0.0, 0.2528], ["H", 0.1667, 0.1667, 0.2528], ["H", 0.3333, 0.5, 0.2528], ["H", 0.5, 0.8333, 0.2528], ["H", 0.5, 0.3333, 0.2528], ["H", 0.6667, 0.6667, 0.2528], ["H", 0.8333, 0.0, 0.2528], ["H", 0.6667, 0.1667, 0.2528], ["H", 0.8333, 0.5, 0.2528], ["H", 0.0, 0.8333, 0.2528], ["H", 0.0, 0.3333, 0.2528], ["O", 0.9174, 0.7315, 0.6786], ["O", 0.307, 0.8199, 0.7978], ["N", 0.102, 0.6306, 0.6772], ["O", 0.3384, 0.6683, 0.9639], ["Ga", 0.1741, 0.5207, 0.9398], ["O", 0.8777, 0.9609, 0.6762], ["O", 0.8465, 0.4454, 0.8834], ["N", 0.0805, 0.4079, 0.7227], ["N", 0.6785, 0.1298, 0.8899], ["O", 0.285, 0.0582, 0.8286], ["O", 0.818, 0.1839, 0.7715], ["Ga", 0.1535, 0.7889, 0.7733], ["Ga", 0.2296, 0.5711, 0.7469], ["O", 0.496, 0.4749, 0.9642], ["Ga", 0.3292, 0.1706, 0.7139], ["N", 0.8157, 0.4038, 0.6726], ["Ga", 0.2032, 0.9871, 0.9397], ["Ga", 0.9239, 0.5953, 0.6534], ["O", 0.1816, 0.9681, 0.7124], ["Ga", 0.5063, 0.3142, 0.9486], ["O", 0.2459, 0.4979, 0.7808], ["Ga", 0.7782, 0.7675, 0.693], ["O", 0.2939, 0.4667, 0.9174], ["O", 0.6847, 0.6245, 0.8266], ["Ga", 0.5055, 0.8547, 0.9488], ["O", 0.707, 0.3764, 0.7944], ["O", 0.4944, 0.0008, 0.965], ["O", 0.6596, 0.3214, 0.6225], ["O", 0.8776, 0.1503, 0.8353], ["N", 0.4093, 0.3835, 0.8075], ["N", 0.3052, 0.4863, 0.6692], ["O", 0.4881, 0.4968, 0.6247], ["O", 0.9743, 0.0075, 0.6221], ["O", 0.8907, 0.032, 0.9171], ["O", 0.0127, 0.0217, 0.9665], ["O", 0.2734, 0.9491, 0.9049], ["N", 0.3268, 0.3222, 0.7367], ["Ga", 0.2737, 0.4058, 0.8811], ["Ga", 0.3024, 0.7949, 0.8956], ["La", 0.4079, 0.6592, 0.8234], ["O", 0.9827, 0.9062, 0.835], ["Ga", 0.1148, 0.0208, 0.807], ["O", 0.9686, 0.6543, 0.7769], ["O", 0.576, 0.9329, 0.7251], ["Ga", 0.083, 0.2595, 0.8379], ["N", 0.2103, 0.2307, 0.8619], ["La", 0.8985, 0.5937, 0.9273], ["O", 0.5055, 0.0098, 0.6226], ["Ga", 0.0676, 0.1911, 0.937], ["Ga", 0.234, 0.3738, 0.7038], ["O", 0.162, 0.3411, 0.6228], ["O", 0.1565, 0.3416, 0.9641], ["O", 0.193, 0.1415, 0.921], ["O", 0.825, 0.6895, 0.9653], ["Ga", 0.8296, 0.6174, 0.7509], ["Ga", 0.2696, 0.3328, 0.7786], ["Ga", 0.6527, 0.2916, 0.8862], ["Ga", 0.6785, 0.3989, 0.6988], ["Ga", 0.0251, 0.9557, 0.7386], ["Ga", 0.7434, 0.2497, 0.6462], ["Ga", 0.8066, 0.1514, 0.9202], ["O", 0.7374, 0.6537, 0.8916], ["O", 0.6594, 0.8336, 0.624], ["O", 0.5692, 0.365, 0.9123], ["Ga", 0.2102, 0.7935, 0.7033], ["O", 0.0176, 0.51, 0.9637], ["O", 0.3463, 0.158, 0.9654], ["O", 0.8301, 0.1651, 0.9613], ["Ga", 0.3066, 0.3328, 0.6453], ["O", 0.6093, 0.5239, 0.7003], ["N", 0.1362, 0.6203, 0.9082], ["O", 0.168, 0.8417, 0.9651], ["O", 0.0006, 0.3108, 0.9138], ["Ga", 0.695, 0.7826, 0.7631], ["Ga", 0.6051, 0.4685, 0.7981], ["Ga", 0.1765, 0.5363, 0.6489], ["O", 0.8275, 0.1611, 0.6232], ["O", 0.2455, 0.2161, 0.6812], ["Ga", 0.4858, 0.6462, 0.6461], ["O", 0.1861, 0.8476, 0.6249], ["Ga", 0.3572, 0.8576, 0.6413], ["O", 0.5172, 0.2031, 0.7032], ["O", 0.4677, 0.802, 0.9116], ["O", 0.6015, 0.7523, 0.6772], ["O", 0.8279, 0.4738, 0.7274], ["Ga", 0.373, 0.2613, 0.839], ["O", 0.8546, 0.6646, 0.6242], ["N", 0.2544, 0.7594, 0.7417], ["O", 0.3136, 0.1801, 0.6251], ["O", 0.348, 0.8147, 0.8558], ["O", 0.4021, 0.6068, 0.7257], ["N", 0.6632, 0.8262, 0.9605], ["Ga", 0.9696, 0.4753, 0.7016], ["La", 0.5431, 0.6221, 0.9208], ["Ga", 0.4741, 0.7675, 0.7018], ["O", 0.4967, 0.0768, 0.7653], ["Ga", 0.5524, 0.0483, 0.6972], ["O", 0.5601, 0.3394, 0.8558], ["Ga", 0.4546, 0.8911, 0.7603], ["O", 0.6954, 0.0915, 0.6702], ["N", 0.3879, 0.8749, 0.6818], ["Ga", 0.6909, 0.0483, 0.8549], ["Ga", 0.6265, 0.538, 0.8629], ["O", 0.5364, 0.7909, 0.7774], ["N", 0.8362, 0.7978, 0.7331], ["La", 0.088, 0.9667, 0.6587], ["O", 0.676, 0.3446, 0.9651], ["Ga", 0.7882, 0.8242, 0.8286], ["Ga", 0.379, 0.9509, 0.8283], ["La", 0.0871, 0.9801, 0.882], ["Ga", 0.6403, 0.19, 0.7896], ["N", 0.342, 0.6816, 0.6262], ["Ga", 0.889, 0.102, 0.7969], ["O", 0.1341, 0.9574, 0.7712], ["O", 0.0259, 0.1248, 0.7344], ["Ga", 0.9569, 0.2401, 0.7434], ["O", 0.8245, 0.9074, 0.791], ["N", 0.0968, 0.1905, 0.7993], ["O", 0.4534, 0.5483, 0.8666], ["O", 0.0094, 0.5026, 0.6248], ["N", 0.6405, 0.579, 0.764], ["O", 0.9863, 0.8439, 0.9229], ["Ga", 0.8556, 0.88, 0.9445], ["O", 0.1375, 0.441, 0.8554], ["Ga", 0.5054, 0.5022, 0.7339], ["Ga", 0.0233, 0.4551, 0.8853], ["Ga", 0.7815, 0.9936, 0.6478], ["O", 0.5808, 0.0755, 0.8247], ["O", 0.6539, 0.863, 0.8445]]}, "structure_after_r2scan": {"lattice_angstrom": [[9.228, 5.328, 0.0], [-9.228, 5.328, 0.0], [0.0, 0.0, 46.569]], "sites_fractional": [["Si", 1.0, 0.4997, 0.5889], ["Si", 0.1694, 0.8363, 0.5892], ["Si", 0.9945, 0.0014, 0.588], ["Si", 0.1633, 0.3329, 0.5879], ["Si", 0.3343, 0.6679, 0.5885], ["Si", 0.3288, 0.1684, 0.5898], ["Si", 0.499, 0.4985, 0.5886], ["Si", 0.6647, 0.8328, 0.5884], ["Si", 0.5014, 0.0036, 0.5879], ["Si", 0.6642, 0.3309, 0.5882], ["Si", 0.8372, 0.6647, 0.5901], ["Si", 0.8319, 0.1656, 0.5872], ["C", 0.1666, 0.6677, 0.5757], ["C", 0.3333, 0.0034, 0.5756], ["C", 0.1635, 0.1666, 0.5749], ["C", 0.3331, 0.5005, 0.5752], ["C", 0.4994, 0.8341, 0.5749], ["C", 0.4976, 0.3326, 0.5756], ["C", 0.6679, 0.666, 0.5765], ["C", 0.8291, 0.9987, 0.5743], ["C", 0.6669, 0.167, 0.5742], ["C", 0.8332, 0.4986, 0.5754], ["C", 0.0011, 0.8351, 0.5762], ["C", 0.9983, 0.3335, 0.5749], ["Si", 0.1666, 0.6669, 0.5347], ["Si", 0.333, 0.0008, 0.5347], ["Si", 0.1663, 0.1665, 0.5345], ["Si", 0.3334, 0.5002, 0.5345], ["Si", 0.4998, 0.8333, 0.5344], ["Si", 0.4992, 0.333, 0.5347], ["Si", 0.667, 0.6663, 0.535], ["Si", 0.8322, 0.9995, 0.534], ["Si", 0.6667, 0.1666, 0.5341], ["Si", 0.8335, 0.4997, 0.5347], ["Si", 0.0005, 0.8336, 0.535], ["Si", 0.9995, 0.3334, 0.5343], ["C", 0.1667, 0.5, 0.521], ["C", 0.3333, 0.8333, 0.521], ["C", 0.1667, 1.0, 0.521], ["C", 0.3333, 0.3333, 0.521], ["C", 0.5, 0.6667, 0.521], ["C", 0.5, 0.1667, 0.521], ["C", 0.6667, 0.5, 0.521], ["C", 0.8333, 0.8333, 0.521], ["C", 0.6667, 1.0, 0.521], ["C", 0.8333, 0.3333, 0.521], ["C", 0.0, 0.6667, 0.521], ["C", 0.0, 0.1667, 0.521], ["Si", 0.1667, 0.5, 0.4803], ["Si", 0.3333, 0.8333, 0.4803], ["Si", 0.1667, 1.0, 0.4803], ["Si", 0.3333, 0.3333, 0.4803], ["Si", 0.5, 0.6667, 0.4803], ["Si", 0.5, 0.1667, 0.4803], ["Si", 0.6667, 0.5, 0.4803], ["Si", 0.8333, 0.8333, 0.4803], ["Si", 0.6667, 1.0, 0.4803], ["Si", 0.8333, 0.3333, 0.4803], ["Si", 0.0, 0.6667, 0.4803], ["Si", 0.0, 0.1667, 0.4803], ["C", 0.1667, 0.6667, 0.4668], ["C", 0.3333, 0.0, 0.4668], ["C", 0.1667, 0.1667, 0.4668], ["C", 0.3333, 0.5, 0.4668], ["C", 0.5, 0.8333, 0.4668], ["C", 0.5, 0.3333, 0.4668], ["C", 0.6667, 0.6667, 0.4668], ["C", 0.8333, 0.0, 0.4668], ["C", 0.6667, 0.1667, 0.4668], ["C", 0.8333, 0.5, 0.4668], ["C", 0.0, 0.8333, 0.4668], ["C", 0.0, 0.3333, 0.4668], ["Si", 0.1667, 0.6667, 0.4263], ["Si", 0.3333, 0.0, 0.4263], ["Si", 0.1667, 0.1667, 0.4263], ["Si", 0.3333, 0.5, 0.4263], ["Si", 0.5, 0.8333, 0.4263], ["Si", 0.5, 0.3333, 0.4263], ["Si", 0.6667, 0.6667, 0.4263], ["Si", 0.8333, 0.0, 0.4263], ["Si", 0.6667, 0.1667, 0.4263], ["Si", 0.8333, 0.5, 0.4263], ["Si", 0.0, 0.8333, 0.4263], ["Si", 0.0, 0.3333, 0.4263], ["C", 1.0, 0.5, 0.4129], ["C", 0.1667, 0.8333, 0.4129], ["C", 0.0, 0.0, 0.4129], ["C", 0.1667, 0.3333, 0.4129], ["C", 0.3333, 0.6667, 0.4129], ["C", 0.3333, 0.1667, 0.4129], ["C", 0.5, 0.5, 0.4129], ["C", 0.6667, 0.8333, 0.4129], ["C", 0.5, 1.0, 0.4129], ["C", 0.6667, 0.3333, 0.4129], ["C", 0.8333, 0.6667, 0.4129], ["C", 0.8333, 0.1667, 0.4129], ["Si", 1.0, 0.5, 0.3722], ["Si", 0.1667, 0.8333, 0.3722], ["Si", 0.0, 0.0, 0.3722], ["Si", 0.1667, 0.3333, 0.3722], ["Si", 0.3333, 0.6667, 0.3722], ["Si", 0.3333, 0.1667, 0.3722], ["Si", 0.5, 0.5, 0.3722], ["Si", 0.6667, 0.8333, 0.3722], ["Si", 0.5, 1.0, 0.3722], ["Si", 0.6667, 0.3333, 0.3722], ["Si", 0.8333, 0.6667, 0.3722], ["Si", 0.8333, 0.1667, 0.3722], ["C", 0.1667, 0.6667, 0.3587], ["C", 0.3333, 0.0, 0.3587], ["C", 0.1667, 0.1667, 0.3587], ["C", 0.3333, 0.5, 0.3587], ["C", 0.5, 0.8333, 0.3587], ["C", 0.5, 0.3333, 0.3587], ["C", 0.6667, 0.6667, 0.3587], ["C", 0.8333, 0.0, 0.3587], ["C", 0.6667, 0.1667, 0.3587], ["C", 0.8333, 0.5, 0.3587], ["C", 0.0, 0.8333, 0.3587], ["C", 0.0, 0.3333, 0.3587], ["H", 0.1667, 0.6667, 0.3357], ["H", 0.3333, 0.0, 0.3357], ["H", 0.1667, 0.1667, 0.3357], ["H", 0.3333, 0.5, 0.3357], ["H", 0.5, 0.8333, 0.3357], ["H", 0.5, 0.3333, 0.3357], ["H", 0.6667, 0.6667, 0.3357], ["H", 0.8333, 0.0, 0.3357], ["H", 0.6667, 0.1667, 0.3357], ["H", 0.8333, 0.5, 0.3357], ["H", 0.0, 0.8333, 0.3357], ["H", 0.0, 0.3333, 0.3357], ["Si", 0.0037, 0.5002, 0.9993], ["Si", 0.1671, 0.8338, 0.0001], ["Si", 0.0027, 0.0033, 0.0019], ["Si", 0.1644, 0.3327, 0.9998], ["Si", 0.3333, 0.6653, 0.0001], ["Si", 0.3359, 0.1635, 0.0014], ["Si", 0.4996, 0.4949, 0.9996], ["Si", 0.667, 0.8298, 0.9984], ["Si", 0.4994, 0.0012, 0.0001], ["Si", 0.6725, 0.3354, 0.0003], ["Si", 0.832, 0.6695, 0.0004], ["Si", 0.8308, 0.1645, 0.9967], ["C", 0.1681, 0.6669, 0.0133], ["C", 0.3332, 0.9981, 0.0144], ["C", 0.1705, 0.1693, 0.0135], ["C", 0.3333, 0.4984, 0.0127], ["C", 0.501, 0.8329, 0.0126], ["C", 0.5021, 0.3316, 0.0138], ["C", 0.6635, 0.6637, 0.0135], ["C", 0.8322, 0.9994, 0.0126], ["C", 0.6681, 0.1665, 0.0128], ["C", 0.8377, 0.5033, 0.0128], ["C", 0.0006, 0.8345, 0.0139], ["C", 0.9974, 0.3305, 0.0127], ["Si", 0.1669, 0.6667, 0.0538], ["Si", 0.3333, 0.9994, 0.0544], ["Si", 0.1674, 0.1675, 0.0542], ["Si", 0.3333, 0.4997, 0.0537], ["Si", 0.5004, 0.8331, 0.0536], ["Si", 0.5005, 0.333, 0.0541], ["Si", 0.6657, 0.6662, 0.0539], ["Si", 0.8323, 0.9999, 0.0535], ["Si", 0.6673, 0.1666, 0.0535], ["Si", 0.8344, 0.5006, 0.0537], ["Si", 0.9999, 0.8332, 0.0542], ["Si", 0.9987, 0.3322, 0.0535], ["C", 0.1667, 0.5, 0.0675], ["C", 0.3333, 0.8333, 0.0675], ["C", 0.1667, 1.0, 0.0675], ["C", 0.3333, 0.3333, 0.0675], ["C", 0.5, 0.6667, 0.0675], ["C", 0.5, 0.1667, 0.0675], ["C", 0.6667, 0.5, 0.0675], ["C", 0.8333, 0.8333, 0.0675], ["C", 0.6667, 1.0, 0.0675], ["C", 0.8333, 0.3333, 0.0675], ["C", 0.0, 0.6667, 0.0675], ["C", 0.0, 0.1667, 0.0675], ["Si", 0.1667, 0.5, 0.1081], ["Si", 0.3333, 0.8333, 0.1081], ["Si", 0.1667, 1.0, 0.1081], ["Si", 0.3333, 0.3333, 0.1081], ["Si", 0.5, 0.6667, 0.1081], ["Si", 0.5, 0.1667, 0.1081], ["Si", 0.6667, 0.5, 0.1081], ["Si", 0.8333, 0.8333, 0.1081], ["Si", 0.6667, 1.0, 0.1081], ["Si", 0.8333, 0.3333, 0.1081], ["Si", 0.0, 0.6667, 0.1081], ["Si", 0.0, 0.1667, 0.1081], ["C", 0.1667, 0.6667, 0.1217], ["C", 0.3333, 0.0, 0.1217], ["C", 0.1667, 0.1667, 0.1217], ["C", 0.3333, 0.5, 0.1217], ["C", 0.5, 0.8333, 0.1217], ["C", 0.5, 0.3333, 0.1217], ["C", 0.6667, 0.6667, 0.1217], ["C", 0.8333, 0.0, 0.1217], ["C", 0.6667, 0.1667, 0.1217], ["C", 0.8333, 0.5, 0.1217], ["C", 0.0, 0.8333, 0.1217], ["C", 0.0, 0.3333, 0.1217], ["Si", 0.1667, 0.6667, 0.1622], ["Si", 0.3333, 0.0, 0.1622], ["Si", 0.1667, 0.1667, 0.1622], ["Si", 0.3333, 0.5, 0.1622], ["Si", 0.5, 0.8333, 0.1622], ["Si", 0.5, 0.3333, 0.1622], ["Si", 0.6667, 0.6667, 0.1622], ["Si", 0.8333, 0.0, 0.1622], ["Si", 0.6667, 0.1667, 0.1622], ["Si", 0.8333, 0.5, 0.1622], ["Si", 0.0, 0.8333, 0.1622], ["Si", 0.0, 0.3333, 0.1622], ["C", 1.0, 0.5, 0.1756], ["C", 0.1667, 0.8333, 0.1756], ["C", 0.0, 0.0, 0.1756], ["C", 0.1667, 0.3333, 0.1756], ["C", 0.3333, 0.6667, 0.1756], ["C", 0.3333, 0.1667, 0.1756], ["C", 0.5, 0.5, 0.1756], ["C", 0.6667, 0.8333, 0.1756], ["C", 0.5, 1.0, 0.1756], ["C", 0.6667, 0.3333, 0.1756], ["C", 0.8333, 0.6667, 0.1756], ["C", 0.8333, 0.1667, 0.1756], ["Si", 1.0, 0.5, 0.2163], ["Si", 0.1667, 0.8333, 0.2163], ["Si", 0.0, 0.0, 0.2163], ["Si", 0.1667, 0.3333, 0.2163], ["Si", 0.3333, 0.6667, 0.2163], ["Si", 0.3333, 0.1667, 0.2163], ["Si", 0.5, 0.5, 0.2163], ["Si", 0.6667, 0.8333, 0.2163], ["Si", 0.5, 1.0, 0.2163], ["Si", 0.6667, 0.3333, 0.2163], ["Si", 0.8333, 0.6667, 0.2163], ["Si", 0.8333, 0.1667, 0.2163], ["C", 0.1667, 0.6667, 0.2298], ["C", 0.3333, 0.0, 0.2298], ["C", 0.1667, 0.1667, 0.2298], ["C", 0.3333, 0.5, 0.2298], ["C", 0.5, 0.8333, 0.2298], ["C", 0.5, 0.3333, 0.2298], ["C", 0.6667, 0.6667, 0.2298], ["C", 0.8333, 0.0, 0.2298], ["C", 0.6667, 0.1667, 0.2298], ["C", 0.8333, 0.5, 0.2298], ["C", 0.0, 0.8333, 0.2298], ["C", 0.0, 0.3333, 0.2298], ["H", 0.1667, 0.6667, 0.2528], ["H", 0.3333, 0.0, 0.2528], ["H", 0.1667, 0.1667, 0.2528], ["H", 0.3333, 0.5, 0.2528], ["H", 0.5, 0.8333, 0.2528], ["H", 0.5, 0.3333, 0.2528], ["H", 0.6667, 0.6667, 0.2528], ["H", 0.8333, 0.0, 0.2528], ["H", 0.6667, 0.1667, 0.2528], ["H", 0.8333, 0.5, 0.2528], ["H", 0.0, 0.8333, 0.2528], ["H", 0.0, 0.3333, 0.2528], ["O", 0.9138, 0.7203, 0.6792], ["O", 0.3005, 0.8041, 0.7981], ["N", 0.0963, 0.617, 0.6776], ["O", 0.3383, 0.6648, 0.964], ["Ga", 0.1749, 0.5143, 0.9404], ["O", 0.8764, 0.9537, 0.6764], ["O", 0.8436, 0.4317, 0.8844], ["N", 0.0753, 0.3924, 0.7228], ["N", 0.6762, 0.1162, 0.8904], ["O", 0.2796, 0.0413, 0.8294], ["O", 0.8149, 0.1684, 0.7722], ["Ga", 0.1491, 0.7727, 0.7734], ["Ga", 0.2248, 0.5554, 0.7472], ["O", 0.4967, 0.4723, 0.9642], ["Ga", 0.3233, 0.1569, 0.7137], ["N", 0.8108, 0.3909, 0.6724], ["Ga", 0.2105, 0.9841, 0.94], ["Ga", 0.9178, 0.5835, 0.6533], ["O", 0.1758, 0.9539, 0.7124], ["Ga", 0.5074, 0.3115, 0.9488], ["O", 0.2388, 0.4801, 0.7809], ["Ga", 0.7787, 0.7628, 0.6931], ["O", 0.295, 0.4605, 0.9175], ["O", 0.6796, 0.6069, 0.8269], ["Ga", 0.5059, 0.8515, 0.9489], ["O", 0.7015, 0.3601, 0.7938], ["O", 0.4933, 0.9973, 0.9649], ["O", 0.6572, 0.318, 0.6228], ["O", 0.8734, 0.1327, 0.8357], ["N", 0.4036, 0.3639, 0.8077], ["N", 0.3026, 0.4783, 0.6695], ["O", 0.4876, 0.4924, 0.6248], ["O", 0.9717, 0.0051, 0.6227], ["O", 0.8897, 0.022, 0.9175], ["O", 0.012, 0.0172, 0.9666], ["O", 0.2728, 0.9401, 0.9049], ["N", 0.3195, 0.3059, 0.737], ["Ga", 0.2692, 0.3917, 0.8817], ["Ga", 0.299, 0.7839, 0.8959], ["La", 0.4024, 0.6438, 0.8245], ["O", 0.9776, 0.8887, 0.8354], ["Ga", 0.1109, 0.0045, 0.8077], ["O", 0.9638, 0.6374, 0.7761], ["O", 0.5702, 0.9157, 0.7251], ["Ga", 0.079, 0.245, 0.8384], ["N", 0.2062, 0.217, 0.8624], ["La", 0.8954, 0.5825, 0.9285], ["O", 0.5048, 0.0077, 0.6231], ["Ga", 0.0687, 0.1836, 0.9374], ["Ga", 0.2313, 0.3635, 0.7037], ["O", 0.161, 0.3389, 0.6231], ["O", 0.1565, 0.3363, 0.9642], ["O", 0.1926, 0.1323, 0.9211], ["O", 0.8247, 0.6857, 0.9656], ["Ga", 0.822, 0.5989, 0.7507], ["Ga", 0.2637, 0.3153, 0.779], ["Ga", 0.6501, 0.2779, 0.8866], ["Ga", 0.6718, 0.3817, 0.6986], ["Ga", 0.0197, 0.9385, 0.7391], ["Ga", 0.7328, 0.2363, 0.6459], ["Ga", 0.8069, 0.1411, 0.9204], ["O", 0.7332, 0.643, 0.8916], ["O", 0.6582, 0.8296, 0.6243], ["O", 0.5674, 0.3534, 0.9123], ["Ga", 0.2061, 0.7793, 0.7034], ["O", 0.0176, 0.5053, 0.9641], ["O", 0.3476, 0.1556, 0.9656], ["O", 0.8288, 0.1607, 0.9615], ["Ga", 0.3058, 0.3276, 0.6451], ["O", 0.5978, 0.5007, 0.7007], ["N", 0.1337, 0.6099, 0.9086], ["O", 0.1685, 0.8384, 0.9653], ["O", 0.0011, 0.3001, 0.9138], ["Ga", 0.6893, 0.7658, 0.7634], ["Ga", 0.5995, 0.4516, 0.7985], ["Ga", 0.1742, 0.5282, 0.6486], ["O", 0.8265, 0.1579, 0.6233], ["O", 0.2427, 0.2058, 0.6813], ["Ga", 0.4853, 0.6412, 0.6459], ["O", 0.1867, 0.8442, 0.6253], ["Ga", 0.3575, 0.8516, 0.6412], ["O", 0.5108, 0.1851, 0.7037], ["O", 0.4651, 0.7951, 0.9119], ["O", 0.598, 0.7358, 0.678], ["O", 0.8212, 0.4561, 0.7272], ["Ga", 0.3683, 0.2452, 0.8398], ["O", 0.8554, 0.6626, 0.6247], ["N", 0.2506, 0.7444, 0.7418], ["O", 0.3111, 0.1747, 0.6252], ["O", 0.3446, 0.7997, 0.8558], ["O", 0.3971, 0.5911, 0.7261], ["N", 0.6625, 0.822, 0.9605], ["Ga", 0.9638, 0.4599, 0.7014], ["La", 0.5424, 0.618, 0.921], ["Ga", 0.4677, 0.7502, 0.7017], ["O", 0.4937, 0.0595, 0.7659], ["Ga", 0.5488, 0.0323, 0.6971], ["O", 0.5562, 0.3241, 0.8562], ["Ga", 0.4505, 0.8742, 0.7602], ["O", 0.693, 0.0809, 0.6704], ["N", 0.3841, 0.8604, 0.6818], ["Ga", 0.6872, 0.0333, 0.8554], ["Ga", 0.6226, 0.5225, 0.8635], ["O", 0.5299, 0.773, 0.7777], ["N", 0.83, 0.7814, 0.7334], ["La", 0.0855, 0.9567, 0.6582], ["O", 0.6782, 0.3456, 0.9652], ["Ga", 0.7829, 0.8062, 0.8291], ["Ga", 0.3758, 0.9365, 0.8282], ["La", 0.0813, 0.9662, 0.8827], ["Ga", 0.6392, 0.1742, 0.7896], ["N", 0.3409, 0.6758, 0.6265], ["Ga", 0.8852, 0.084, 0.7973], ["O", 0.1281, 0.9402, 0.7718], ["O", 0.0156, 0.1049, 0.7367], ["Ga", 0.9535, 0.2267, 0.744], ["O", 0.8166, 0.8892, 0.7916], ["N", 0.0918, 0.1729, 0.8001], ["O", 0.4488, 0.5317, 0.8664], ["O", 0.0079, 0.4995, 0.6248], ["N", 0.6352, 0.5628, 0.7644], ["O", 0.9834, 0.8328, 0.9232], ["Ga", 0.856, 0.8723, 0.9452], ["O", 0.1347, 0.4274, 0.8559], ["Ga", 0.4996, 0.4847, 0.7343], ["Ga", 0.022, 0.4449, 0.8857], ["Ga", 0.7883, 0.991, 0.6469], ["O", 0.5777, 0.0602, 0.8249], ["O", 0.6501, 0.847, 0.8453]]}, "definitions": "The barrier for holes is the channel's valence edge less the insulator's, and that for electrons is the insulator's conduction edge less the channel's. By our own rule, the glass's valence edge passes over one filled level for every 20 anions, which in oxides usually puts it 0.2 to 0.7 eV under the highest, and with nitrogen can put it further. Its conduction edge passes over up to as many empty levels that are spread over fewer than ten atoms.", "run_times": ["r²SCAN and HSE06 on the channel's crystal (8 atoms): 8 s on 16 vCPUs (Intel Xeon).", "melt, quench and vibrations of the glass with PET-MAD, 6 runs (123 atoms): 1,243 to 2,451 s each on 4 vCPUs (AMD EPYC, Intel Xeon).", "r²SCAN relaxation of the glass in the DFT code, 6 runs (123 atoms): 199 to 1,903 s each on 16 vCPUs (AMD EPYC, Intel Xeon).", "levels of the glass in the DFT code, once with HSE06 and twice with dielectric-dependent PBE0, 6 runs (123 atoms): 546 to 1,422 s each on 16 vCPUs (AMD EPYC, Intel Xeon).", "melt and quench of the insulator on the channel with PET-MAD, 10 runs (297 atoms): 758 to 3,439 s each on 16 vCPUs (AMD EPYC, Intel Xeon).", "r²SCAN relaxation of the stack in the DFT code, 10 runs (393 atoms): 201 to 845 s each on 16 vCPUs (AMD EPYC, Intel Xeon)."]}